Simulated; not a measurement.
{"formula": "Sr3SnAs4", "space_group": "Pnma", "property": "point defect", "of": {"defect": "C on As's site", "site": ["As", "8d", 0.1304, 0.5327, 0.9603]}, "method": {"name": "HSE06 supercell at one k-point, with the atoms held where r²SCAN+rVV10 left them after a search in PBEsol, and corrected for its size", "program": "VASP 6.6.1, with our DFT code for the band gap and the permittivities, our DFT code for the step to the valence-band top, our DFT code for the search for higher spins, and pydefect 0.10.1 for the correction", "known_error": "Only two deep acceptors' levels were checked, which were 0.06 and 0.13 eV deeper than measured; it binds localised holes less deeply than our study in r²SCAN, by up to 2 eV in the widest gaps. Any check of this hybrid's levels against measurement, here or in the notes, used r²SCAN's step from the supercell's highest filled level to the valence-band top. None was repeated with the hybrid's own step, which is used here. That step is calculated in our DFT code, and is taken to be the same in VASP."}, "notes": ["Charges from +3 to −1 were calculated, in a supercell of 64 atoms whose images lie 13.1 Å apart. There, at one mean-value k-point, away from Γ, VASP relaxed 20 defect structures with PBEsol, and then, with r²SCAN+rVV10, the best at each charge that the defect held. A relaxation stops, often at its first step in the second functional, once it is predicted to gain under 4 meV more in the first or 8 meV in the second, and that gain is counted. One that runs out of steps may have up to 50 meV left. The size correction (after Kumagai and Oba) uses a static permittivity of 19 to 29 by axis. Of three sites it is on the one that is lowest at a charge of −1, by 0.07 and 0.84 eV in PBEsol. Its other charges were started only there, and on another site its levels may differ.", "Only the nearest neighbours are listed, so longer bonds may be left out."], "caution": "Some of these results are doubtful; see the notes after them.", "structure": {"cell": {"a": 8.546, "b": 10.811, "c": 9.982}, "sites": [["Sr", "4c", 0.156, 0.25, 0.0903], ["Sr", "8d", 0.0514, 0.5536, 0.3102], ["Sn", "4c", 0.265, 0.25, 0.5425], ["As", "4c", 0.0205, 0.25, 0.3897], ["As", "4c", 0.1849, 0.25, 0.7879], ["As", "8d", 0.1304, 0.5327, 0.9603]], "relaxed_in": "r²SCAN+rVV10", "starting_structure": "a calculated one from the Alexandria database"}, "values": {"host_band_gap_eV": 1.15, "stable_charges": [1, 0, -1], "further_charges_may_be_stable": true, "transition_levels": [{"charges": "+1/0", "above_valence_band_eV": 0.29, "below_conduction_band_eV": 0.86}, {"charges": "0/-1", "above_valence_band_eV": 0.39, "below_conduction_band_eV": 0.75}]}, "ground_state": {"method": "r²SCAN+rVV10", "program": "our DFT code", "energy_above_hull_meV_per_atom": 83, "magnetic_order": "none"}, "notes_on_the_results": {"notes": ["VASP then ran HSE06 on six of the defect's structures and on the perfect cell, with the atoms held. Those are the states that were stable in r²SCAN or might become so, and the hybrid hasn't tested any other charge. The valence-band top is the perfect cell's highest level, moved by HSE06's own step from its k-point to the true top, and the gap of 1.1 eV is HSE06's by our DFT code. These values leave out spin–orbit coupling, which hardly changes the ground state's gap. The step from the perfect cell's highest filled level to the valence-band top is 0.43 eV, by two HSE06 runs in our DFT code on r²SCAN+rVV10's structures: the perfect supercell at its one k-point, and the crystal's own cell on a k-mesh. Having only one k-point shifts that level, usually downwards through the exact exchange, and counting the step from it cancels that error.", "A charge of +2 isn't counted, since its last carriers may belong to the host, and stay near the defect only in so small a cell. But it may be a real state of the defect.", "As the Fermi level rises through the gap, the defect's charge seems to go from +2 to +1, then 0, then −1. (+2/+1) isn't settled, and came out 0.00 eV above the valence-band top and 1.14 eV below the conduction-band bottom. (+1/0) lies 0.29 eV above the valence-band top and 0.86 eV below the conduction-band bottom. (0/−1) lies 0.39 eV above the valence-band top and 0.75 eV below the conduction-band bottom.", "Counting from the valence-band top, the study from r²SCAN+rVV10's energies, in the same gap, has (+1/0) at 0.27 eV; (0/−1) at 0.30 eV. That study's energy at a charge of 0 isn't plain r²SCAN's, whose self-interaction tends to spread a carrier. The trapped hole's energy is taken from its orbital, as calculated in the same structure without that carrier.", "At a charge of −1, it has 1 As at 2.00 Å and 1 Sn at 2.17 Å, where As had 1 As at 2.47 Å and 1 Sn at 2.64 Å. At a charge of 0, with one unpaired electron and 58% of the atoms' spin on one C, it has 1 As at 1.91 Å and 1 Sn at 2.22 Å, where As had 1 As at 2.47 Å and 1 Sn at 2.64 Å. At a charge of +1, it has 2 As at 1.89 Å, where As had 1 As at 2.47 Å and 1 Sn at 2.64 Å (of which 1 Sn is now 3.73 Å away), and lies 1.6 Å off the site, and one As atom has moved 1.2 Å towards the defect's site. At a charge of +2, with one unpaired electron and 48% of the atoms' spin on one Sn and two As, it has 2 As at 1.87 to 1.89 Å, where As had 1 As at 2.47 Å and 1 Sn at 2.64 Å (of which 1 Sn is now 3.87 Å away), and lies 1.6 Å off the site, and one As atom has moved 1.3 Å towards the defect's site.", "Where a closed shell's last filled and first empty orbitals lay close in energy and were at least partly localised, our DFT code relaxed it in r²SCAN+rVV10 both without spin and as a triplet. For the charge of +1, where they lay 0.46 eV apart, the triplet lies 0.30 eV higher than the closed shell once the spread carriers have moved with the band edges (0.14 eV higher before). So the spin at +1 is unsure in r²SCAN+rVV10. Our DFT code then ran HSE06 on both spins, each held at its own structure in r²SCAN+rVV10. In HSE06 the triplet at +1 is 0.19 eV higher than the closed shell. At the closed shell's structure instead, the triplet lies 0.43 eV higher than the closed shell. No state with opposed spins and no net moment was sought.", "That near the valence-band top, and at so high a charge, (+2/+1) may not lie in the gap at all, given the error of the correction for the cell's size.", "The charge 0 is stable by only 0.05 eV, which is within this method's error, so it may not be stable at all.", "The remaining notes are on the crystal's structure and ground state.", "At its size, the gap in r²SCAN+rVV10 is typically 20 to 40% too narrow, by our tests, and can be under half the real one."]}, "run_times": {"this_property": ["Our DFT code, r²SCAN single point, 2 runs (32 atoms): 9 s (54 k-points) and 12 s (3×3×3 k-mesh) on 16 vCPUs (AMD EPYC).", "Our DFT code, r²SCAN single point with band energies, 4 runs (32 atoms, 36 k-points): from 17 s (bands at 4 k-points) to 43 s (bands at 22 k-points) on 16 vCPUs, summing to 2.0 min.", "Our DFT code, HSE06 single point with band energies (32 atoms, 8 k-points, bands at 5 k-points): 3.9 min on 32 vCPUs (AMD EPYC).", "Our DFT code, r²SCAN DFPT Γ-point phonons, permittivity and Born charges with their ground state (32 atoms, 36 k-points, 288-point k-mesh for the density and further k-points of its own for the field's response): 19 min on 32 vCPUs (Intel Xeon).", "pydefect, finite-size charge corrections, 59 runs: 1 to 4 s each on 4 vCPUs, summing to 2.2 min.", "Our DFT code, r²SCAN+rVV10 relaxation of a supercell's atoms, to compare its spins, 2 runs (64 atoms, 1 k-point): 1.9 min (2 steps) and 7.3 min (spin-polarised, 4 steps) on 4 vCPUs (Intel Xeon).", "Our DFT code, HSE06 single point of a supercell, to compare its spins, 3 runs (64 atoms, 1 k-point): from 2.5 min to 8.0 min (spin-polarised) on 4 vCPUs (Intel Xeon), summing to 16 min.", "Our DFT code, HSE06 single point of the perfect supercell for the step to the valence-band top (64 atoms, 1 k-point): 39 s on 16 vCPUs (Intel Xeon).", "Our DFT code, HSE06 single point with band edges for the step to the valence-band top (32 atoms, 27 k-points): 3.0 min on 16 vCPUs (Intel Xeon).", "Its runs, timed or not, include those on the perfect crystal, and the semilocal search for the defect's structures."]}}